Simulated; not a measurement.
{"formula": "Ba2Au3As", "space_group": "Fmmm", "property": "Mössbauer parameters", "of": {"nucleus": "197Au"}, "method": {"name": "r²SCAN", "program": "dft", "known_error": "Those of linear gold(I) were 11 to 38% too small, and those of square-planar gold(III) up to 1.9 mm/s off, most of all where the measured one is near zero."}, "notes": ["Spin–orbit coupling is left out, which can move the gradients at and beside Au. In our tests it moved some heavy elements' by next to nothing, and Bi's in Bi₂Se₃ by over half.", "The line was fitted to shifts from −1.47 to +2.45 mm/s, so one outside that range may be further off."], "structure": {"cell": {"a": 8.751, "b": 9.392, "c": 16.412}, "sites": [["Ba", "8f", 0.25, 0.25, 0.25], ["Ba", "8g", 0.2398, 0, 0], ["Au", "8i", 0, 0, 0.1701], ["Au", "16m", 0, 0.2412, 0.4151], ["As", "8i", 0, 0, 0.3339]], "relaxed_in": "r²SCAN", "starting_structure": "a calculated one from the Alexandria database"}, "values": {"sites": {"Au1": {"isomer_shift_mm_per_s": null, "quadrupole_splitting_mm_per_s": 4.33, "Vzz_1e21_V_per_m2": 39.0, "asymmetry": 0.53, "Vzz_axis": "along a"}, "Au2": {"isomer_shift_mm_per_s": null, "quadrupole_splitting_mm_per_s": 4.66, "Vzz_1e21_V_per_m2": 41.8, "asymmetry": 0.55, "Vzz_axis": "along a"}}}, "ground_state": {"method": "r²SCAN", "program": "dft", "energy_above_hull_meV_per_atom": 38, "magnetic_order": "none"}, "notes_on_the_results": {"notes": ["The parameters are for atoms at rest. Velocities are for the γ ray of 77.3 keV. The splitting has the sign of eQVzz, for the ground level's tabulated quadrupole moment Q of +547 mb (Stone, IAEA, INDC(NDS)-0833, 2021). A site's number counts its element's sites in the structure's order.", "At Au1 the isomer shift comes out as +4.88 mm/s.", "At Au2 the isomer shift comes out as +4.80 mm/s.", "By Löwdin's projections in the DFT code, Au1's d orbitals hold 9.71 electrons, and dxy + dx²−y² − (dxz + dyz)/2 − dz² is −0.03, with z along the axis of Vzz; Au2's d orbitals hold 9.70 electrons, and dxy + dx²−y² − (dxz + dyz)/2 − dz² is −0.02, with z along the axis of Vzz. These counts move charge from anions to cations, so they compare only between sites with like neighbours, and to about 0.03 electron. A positive imbalance makes Vzz more positive, but uneven p orbitals, which aren't counted, often outweigh it.", "The isomer shift is against a source in Pt, from the density at the nucleus by a straight line that is fitted to the measured shifts of 12 sites. It misses those by nearly a fifth of their range, so the shift isn't given as a value."]}, "run_times": {"this_property": ["r²SCAN single point with electric field gradients (12 atoms, 600 k-points): 3.4 min on 4 vCPUs (Intel Xeon).", "r²SCAN single point with electric field gradients on a coarser k-mesh as a check (12 atoms, 252 k-points): 72 s on 4 vCPUs (Intel Xeon).", "r²SCAN single point (12 atoms, 252 k-points): 55 s on 4 vCPUs (AMD EPYC).", "Together these used 22 vCPU-minutes."]}}